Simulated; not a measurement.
{"material": "amorphous SiO₂/largely crystalline HfO₂ with an oxide layer of 75% Be and 25% Tb", "family": "dipole layers between amorphous silica and largely crystalline hafnia", "design": {"dopant": "Be", "codopant": "Tb", "share": 25}, "added_cations_1e14_per_cm2": {"Be": 5.44, "Tb": 1.81}, "method": "Learned potentials made this structure. NEP89 quenched the two films, and PET-MAD relaxed them, and then, with every mass set to 25 u, melted the middle of the stack at 5000 K, held it at 3200 K for 4.5 ps, cooled it to 1400 K in 9 ps and then to 100 K, and relaxed it. r²SCAN in our DFT code at 500 eV (PAW, Γ point, dipole correction) then relaxed it for up to 12 steps, towards 0.12 eV/Å. Atoms tagged 0 stayed where the potentials put them, and those tagged 2 moved as one body. The undoped stacks' and crystalline oxides' values were calculated beforehand in our DFT code, with the same PAW files. A threshold shift is the vacuum step of a blank, which is the same stack with a layer of HfO₂, less this stack's. The learned potential is poor for open 4f shells, so it melted Y in place of Tb, and only the DFT relaxation tells the two apart. There Tb is trivalent, with its 4f electrons held in the core, so their levels are left out of the gap.", "check_against_measurements": "This method missed its check: for six elements, differences between mean shifts were 0.32 V off, where 0.25 was allowed and predicting no change gives 0.44. That supports a large change's direction, and not its size. The other quantities are unchecked. No measured shift was compared for Be. No measured shift was compared for Tb.", "limits": "There is no silicon channel, gate metal or fixed charge, and the layer was put at the interface by hand. The potentials have no explicit long-range electrostatics. PET-MAD's energies favour large dipoles more than r²SCAN's do, so it probably exaggerates differences between layers. The slab's free faces can set its gap. The melt's height is fixed by an assumed volume for each oxide, which the added thickness mostly repeats.", "note": "This is one small glass. Its step scatters from glass to glass by 0.6 to 1.2 V, depending on the layer, so only the mean of many is a prediction. A state's shares are as our DFT code divides it among the atoms, and another division would give other shares.", "caution": "Some of these results are doubtful; see the notes after them.", "zero_of_the_shifts": "The blank only adds HfO₂ to HfO₂, which should shift nothing, yet its vacuum step lies 0.26 ± 0.05 V from that of the stack with no layer, for an unknown cause. So the zero of these shifts is unsure by about that much, and those from the blank were mostly more negative than the measured ones. This layer's mean shift is negative from the blank and positive from the stack with no layer, so the calculation doesn't show which way it moves a threshold.", "threshold_shift_of_all_cells_V": {"mean": -0.131, "standard_error": 0.073, "cells": 128, "mean_from_the_stack_with_no_layer": 0.133}, "r2SCAN": {"vacuum_step_hafnia_less_silica_eV": -1.269, "slab_gap_eV": 4.458, "highest_filled_state_shares": {"Si": 0.01, "O": 0.94, "Hf": 0.02, "Tb": 0.0, "Be": 0.02}, "lowest_empty_state_shares": {"Si": 0.0, "O": 0.4, "Hf": 0.6, "Tb": 0.0, "Be": 0.0}, "threshold_shift_V": -0.873, "largest_force_left_eV_per_angstrom": 0.117, "dopants": {"Be": {"effective_coordination_number": 3.21, "oxygen_bond_angstrom": 1.592, "share_of_its_oxygens_on_Si": 0.59, "share_of_its_oxygens_on_Hf": 0.59}, "Tb": {"effective_coordination_number": 5.09, "oxygen_bond_angstrom": 2.293, "share_of_its_oxygens_on_Si": 0.64, "share_of_its_oxygens_on_Hf": 0.64}}, "Si_O_Si_bridges": 39, "oxygens_on_one_Si": 18, "O_O_bonds": 0}, "structure_from_the_learned_potentials": {"cell_angstrom": [10.5, 10.5, 28.0], "elements": "Si Si O O O Si O Si Si O O Si O O Si O O O O O O Si O O Si Si Si Si O O O Si O O O O Si O Si O O O O O Si O O O Si O O Si O Si O O Si O O O Si O Si O O O O O Si O Si O Hf O Hf O O O O O O O O O Hf Hf Hf Hf O O O O O O O Hf Hf Hf O O O O O Hf Hf O O O O Hf O Hf O O O Hf O Hf Hf O Hf O O Hf O O O O Hf Hf Hf O Hf O O O O O Hf O Hf O O O O Tb O O Be Tb O O O Be O Be Be Be O O Be", "tags": "11010011101110000100101101000010011000100000001101111100010111110011101111111111112121212122211211222122222122221212212212121221212111212111122211111111111111111", "positions_angstrom": [[8.116, 3.838, 14.878], [5.852, 7.63, 9.534], [6.332, 1.3, 5.218], [4.934, 1.997, 11.223], [5.314, 8.679, 8.426], [4.929, 1.329, 6.072], [6.864, 0.547, 9.999], [7.752, 4.255, 10.612], [2.521, 7.106, 13.927], [9.841, 3.925, 6.946], [4.536, 1.996, 16.687], [3.819, 0.888, 15.678], [2.48, 1.763, 10.301], [1.359, 10.039, 5.465], [8.41, 9.022, 7.412], [3.289, 8.158, 5.645], [5.456, 6.79, 6.442], [6.326, 4.925, 11.156], [3.045, 9.826, 7.658], [9.927, 9.384, 6.983], [4.6, 6.656, 10.108], [8.284, 3.799, 7.407], [8.895, 5.137, 11.303], [3.031, 6.078, 15.017], [10.483, 0.13, 6.11], [10.275, 8.381, 13.893], [7.74, 1.018, 5.993], [6.879, 6.454, 7.136], [4.402, 2.863, 6.152], [0.426, 1.409, 6.98], [1.37, 3.724, 11.579], [3.821, 6.833, 6.424], [3.861, 0.31, 5.382], [5.982, 8.552, 15.09], [5.114, 4.475, 15.219], [8.003, 7.577, 6.807], [0.567, 2.962, 7.372], [3.082, 6.84, 7.903], [1.055, 2.491, 10.508], [7.867, 2.301, 6.979], [8.279, 9.181, 9.004], [9.19, 0.723, 5.239], [6.716, 6.516, 8.755], [3.444, 5.372, 5.798], [4.472, 10.071, 8.431], [1.948, 3.514, 6.797], [0.291, 9.686, 12.952], [4.168, 10.34, 9.964], [2.856, 9.693, 6.028], [9.475, 9.141, 15.136], [7.495, 2.758, 11.313], [3.485, 5.824, 9.079], [6.584, 8.411, 10.741], [9.822, 0.313, 12.238], [8.104, 3.951, 8.999], [0.556, 2.949, 8.99], [3.469, 4.04, 6.747], [1.238, 7.923, 14.484], [7.447, 10.14, 6.774], [6.909, 2.793, 14.464], [6.482, 1.48, 11.29], [3.24, 0.17, 12.344], [2.404, 4.989, 11.67], [3.98, 4.678, 12.034], [3.98, 4.497, 8.253], [5.157, 0.792, 7.606], [2.335, 5.51, 10.115], [8.811, 9.871, 11.402], [3.665, 0.949, 11.039], [7.414, 4.981, 6.711], [7.617, 9.663, 10.368], [9.473, 7.189, 13.203], [7.598, 6.432, 18.705], [0.833, 4.497, 17.523], [7.512, 0.966, 18.612], [2.397, 2.53, 18.932], [7.529, 10.181, 16.837], [7.738, 4.586, 16.322], [7.552, 2.366, 17.244], [9.293, 10.391, 18.707], [2.381, 5.251, 19.221], [9.387, 2.457, 19.137], [2.336, 9.46, 22.773], [5.85, 7.676, 19.079], [2.333, 2.776, 21.248], [5.85, 4.447, 13.346], [5.833, 8.024, 21.253], [9.36, 8.883, 17.27], [4.084, 6.621, 20.767], [5.677, 2.504, 19.024], [9.335, 9.456, 22.778], [7.583, 9.143, 20.96], [2.333, 1.399, 22.72], [9.312, 7.734, 19.109], [9.556, 3.216, 15.216], [4.086, 0.11, 22.345], [2.279, 8.84, 17.527], [9.493, 3.582, 17.376], [2.334, 6.65, 22.723], [0.584, 9.143, 20.957], [0.587, 6.622, 20.766], [0.057, 1.42, 11.27], [0.584, 3.893, 20.955], [5.834, 2.776, 21.248], [7.585, 0.109, 22.346], [2.331, 4.208, 22.774], [7.582, 6.623, 20.767], [9.192, 5.2, 18.649], [4.083, 1.372, 20.764], [7.584, 5.359, 22.346], [0.586, 1.371, 20.762], [9.334, 2.775, 21.247], [7.875, 4.953, 13.684], [5.835, 4.204, 22.777], [5.733, 10.383, 18.621], [4.083, 5.36, 22.348], [7.585, 1.371, 20.763], [5.88, 8.784, 17.127], [0.585, 5.359, 22.345], [9.334, 6.646, 22.72], [0.578, 0.998, 18.67], [4.084, 3.894, 20.959], [2.342, 7.718, 19.156], [9.334, 8.025, 21.252], [2.011, 6.257, 12.606], [4.087, 9.146, 20.956], [9.334, 1.395, 22.716], [6.599, 0.464, 12.512], [2.335, 8.026, 21.25], [4.074, 1.135, 18.64], [0.585, 0.11, 22.344], [4.041, 7.636, 17.21], [4.095, 6.229, 18.678], [4.75, 0.354, 14.48], [5.833, 9.454, 22.782], [3.726, 4.588, 17.293], [9.335, 4.206, 22.775], [2.366, 10.405, 18.895], [5.888, 3.629, 17.072], [2.367, 1.238, 15.159], [0.586, 6.176, 18.702], [5.835, 1.394, 22.715], [7.585, 3.894, 20.958], [5.831, 6.645, 22.722], [3.72, 8.283, 13.687], [0.265, 1.0, 15.168], [5.975, 5.19, 18.377], [0.252, 2.024, 17.047], [8.857, 5.885, 12.659], [7.104, 0.259, 14.511], [9.15, 0.994, 13.548], [5.509, 6.419, 13.08], [3.822, 10.162, 16.816], [2.3, 4.044, 18.167], [0.666, 10.065, 17.001], [5.22, 7.69, 14.029], [3.793, 5.08, 15.796], [3.87, 9.915, 13.46], [7.63, 7.633, 17.127], [0.593, 7.562, 17.234], [5.078, 5.848, 11.506]]}, "structure_after_r2SCAN": {"cell_angstrom": [10.5, 10.5, 28.0], "elements": "Si Si O O O Si O Si Si O O Si O O Si O O O O O O Si O O Si Si Si Si O O O Si O O O O Si O Si O O O O O Si O O O Si O O Si O Si O O Si O O O Si O Si O O O O O Si O Si O Hf O Hf O O O O O O O O O Hf Hf Hf Hf O O O O O O O Hf Hf Hf O O O O O Hf Hf O O O O Hf O Hf O O O Hf O Hf Hf O Hf O O Hf O O O O Hf Hf Hf O Hf O O O O O Hf O Hf O O O O Tb O O Be Tb O O O Be O Be Be Be O O Be", "tags": "11010011101110000100101101000010011000100000001101111100010111110011101111111111112121212122211211222122222122221212212212121221212111212111122211111111111111111", "positions_angstrom": [[8.04, 3.754, 14.712], [5.829, 7.616, 9.523], [6.332, 1.3, 5.218], [4.913, 1.979, 11.294], [5.314, 8.679, 8.426], [4.929, 1.329, 6.072], [6.863, 0.576, 9.915], [7.714, 4.227, 10.578], [2.463, 7.052, 13.79], [9.841, 3.925, 6.946], [4.45, 1.807, 16.49], [3.735, 0.74, 15.458], [2.492, 1.797, 10.274], [1.359, 10.039, 5.465], [8.41, 9.022, 7.412], [3.289, 8.158, 5.645], [5.456, 6.79, 6.442], [6.262, 4.872, 11.044], [3.045, 9.826, 7.658], [9.927, 9.384, 6.983], [4.564, 6.649, 10.09], [8.284, 3.799, 7.407], [8.863, 5.101, 11.25], [2.933, 5.962, 14.834], [10.483, 0.13, 6.11], [10.248, 8.326, 13.757], [7.74, 1.018, 5.993], [6.879, 6.454, 7.136], [4.402, 2.863, 6.152], [0.426, 1.409, 6.98], [1.306, 3.694, 11.571], [3.821, 6.833, 6.424], [3.861, 0.31, 5.382], [5.919, 8.432, 14.911], [4.998, 4.319, 15.018], [8.003, 7.577, 6.807], [0.567, 2.962, 7.372], [3.082, 6.84, 7.903], [1.042, 2.472, 10.483], [7.867, 2.301, 6.979], [8.279, 9.181, 9.004], [9.19, 0.723, 5.239], [6.716, 6.516, 8.755], [3.444, 5.372, 5.798], [4.472, 10.071, 8.431], [1.948, 3.514, 6.797], [0.273, 9.654, 12.862], [4.191, 10.366, 9.957], [2.856, 9.693, 6.028], [9.363, 9.051, 14.948], [7.44, 2.742, 11.32], [3.462, 5.814, 9.065], [6.541, 8.415, 10.726], [9.796, 0.272, 12.136], [8.104, 3.951, 8.999], [0.556, 2.949, 8.99], [3.469, 4.04, 6.747], [1.218, 7.914, 14.392], [7.447, 10.14, 6.774], [6.836, 2.717, 14.261], [6.46, 1.438, 11.248], [3.14, 0.101, 12.258], [2.333, 4.96, 11.587], [3.904, 4.638, 11.93], [3.98, 4.497, 8.253], [5.157, 0.792, 7.606], [2.265, 5.466, 10.031], [8.808, 9.814, 11.325], [3.635, 0.946, 11.026], [7.414, 4.981, 6.711], [7.566, 9.67, 10.341], [9.491, 7.114, 13.072], [7.48, 6.17, 18.454], [0.72, 4.288, 17.291], [7.394, 0.76, 18.371], [2.277, 2.294, 18.686], [7.442, 9.946, 16.676], [7.624, 4.423, 16.188], [7.421, 2.109, 16.934], [9.188, 10.152, 18.506], [2.257, 5.002, 19.014], [9.21, 2.198, 18.896], [2.207, 9.18, 22.528], [5.743, 7.425, 18.842], [2.205, 2.496, 21.003], [5.779, 4.302, 13.172], [5.704, 7.745, 21.008], [9.236, 8.67, 17.074], [3.955, 6.341, 20.522], [5.594, 2.244, 18.796], [9.206, 9.176, 22.533], [7.454, 8.863, 20.716], [2.204, 1.12, 22.475], [9.184, 7.483, 18.872], [9.476, 3.132, 15.039], [3.957, -0.17, 22.1], [2.159, 8.609, 17.264], [9.386, 3.376, 17.187], [2.205, 6.37, 22.478], [0.455, 8.863, 20.713], [0.458, 6.342, 20.522], [0.05, 1.379, 11.2], [0.455, 3.613, 20.71], [5.705, 2.497, 21.003], [7.456, -0.171, 22.101], [2.203, 3.928, 22.529], [7.454, 6.343, 20.522], [9.092, 4.958, 18.471], [3.954, 1.092, 20.519], [7.456, 5.08, 22.102], [0.458, 1.091, 20.517], [9.205, 2.496, 21.002], [7.797, 4.914, 13.579], [5.706, 3.924, 22.532], [5.596, 10.146, 18.372], [3.955, 5.08, 22.104], [7.456, 1.092, 20.518], [5.788, 8.554, 16.931], [0.456, 5.079, 22.1], [9.206, 6.367, 22.476], [0.472, 0.74, 18.442], [3.956, 3.614, 20.715], [2.212, 7.461, 18.889], [9.205, 7.746, 21.007], [1.922, 6.263, 12.46], [3.958, 8.866, 20.711], [9.205, 1.116, 22.471], [6.588, 0.304, 12.362], [2.206, 7.746, 21.006], [3.947, 0.889, 18.406], [0.456, -0.17, 22.099], [3.943, 7.442, 16.983], [3.957, 6.0, 18.444], [4.719, 0.231, 14.299], [5.705, 9.174, 22.537], [3.576, 4.393, 17.055], [9.206, 3.926, 22.53], [2.26, 10.146, 18.672], [5.775, 3.421, 16.849], [2.32, 1.179, 14.916], [0.478, 5.953, 18.464], [5.706, 1.114, 22.47], [7.456, 3.614, 20.713], [5.702, 6.365, 22.478], [3.677, 8.191, 13.529], [0.23, 0.847, 14.978], [5.831, 4.949, 18.178], [0.14, 1.826, 16.862], [8.808, 5.828, 12.592], [7.083, 0.156, 14.414], [9.078, 0.937, 13.421], [5.466, 6.33, 12.947], [3.646, 9.994, 16.554], [2.178, 3.82, 17.94], [0.563, 9.863, 16.782], [5.174, 7.578, 13.859], [3.676, 4.92, 15.581], [3.832, 9.806, 13.306], [7.525, 7.4, 16.894], [0.454, 7.35, 16.998], [5.033, 5.807, 11.444]]}, "notes_on_the_results": {"known_limit": "Where our DFT code holds a lanthanide's 4f shell in the core, it uses pslibrary's PAW files with an added f projector. That projector was set by agreement with VASP, so a repeat in VASP isn't wholly independent. "}, "run_times": ["melt and quench of 2 cells with the learned potential PET-MAD, 64 runs (161 atoms): 2,638 to 6,477 s each on 4 vCPUs (AMD EPYC, Intel Xeon).", "r²SCAN relaxation in our DFT code, 128 runs (161 atoms): 132 to 972 s each on 16 vCPUs (AMD EPYC, Intel Xeon).", "HSE06 single point in our DFT code, 4 runs (161 atoms): 801 to 875 s each on 16 vCPUs (AMD EPYC, Intel Xeon)."]}